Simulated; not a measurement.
{"formula": "LuAgS2", "space_group": "I4_1/amd", "property": "Bader charges", "method": {"name": "r²SCAN, with Bader's analysis of the density", "program": "our DFT code", "known_error": "In our tests on over 100 crystals, our DFT code's and VASP's mean charges of an element differed by 0.01 e in the median, and by about 0.3 e at most, in perchlorates, where our DFT code's match a calculation with all the electrons."}, "notes": ["A Bader charge is not an oxidation state: in a salt it's usually smaller, and in an alloy it also counts how the atoms share the space.", "Our own script averages the atoms' charges, and gives any maximum of the density on a bond between two like atoms of a non-metal or metalloid to those atoms.", "The remaining notes are on the crystal's structure and ground state.", "r²SCAN puts Cu's and Ag's filled d levels too high, so such a compound's gap is typically 0.6 to 1.1 eV too narrow, and can close."], "values": {"mean_charges_e": {"Ag": 0.46, "Lu": 2.02, "S": -1.24}, "mean_basin_volumes_Å3": {"Ag": 19.6, "Lu": 13.7, "S": 25.5}}, "structure": {"origin_choice": 2, "cell": {"a": 5.347, "c": 11.778}, "sites": [["Ag", "4a", 0, 0.75, 0.125], ["Lu", "4b", 0, 0.25, 0.375], ["S", "8e", 0, 0.25, 0.1479]], "relaxed_in": "r²SCAN", "starting_structure": "a calculated one from the Materials Project"}, "ground_state": {"method": "r²SCAN", "program": "our DFT code", "energy_above_hull_meV_per_atom": 25, "magnetic_order": "none"}, "notes_on_the_results": {"notes": ["The remaining notes are on the crystal's structure and ground state.", "The crystal lies 25 meV per atom above another structure of this formula, one built by analogy in space group Pnma."]}, "run_times": {"this_property": ["Our DFT code, r²SCAN single point with Bader charges (8 atoms, 245 k-points): 23 s on 4 vCPUs (Intel Xeon)."]}}